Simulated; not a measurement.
{"formula": "MgTiO3", "space_group": "R-3", "property": "the optical frequencies, with the atoms that move in each", "method": {"name": "lattice dynamics at Γ, starting from the crystal as relaxed in r²SCAN+D3", "program": "our DFT code", "run_in": "r²SCAN+D3", "as_run": ["Our DFT code calculated the vibrations at Γ by perturbation theory in r²SCAN+D3, for the relaxed crystal."], "in_general": "The harmonic frequencies at the zone centre of the primitive cell are calculated in the ground state's own method and magnetic order, for a metal or an insulator. They leave out the longitudinal shift, anharmonicity and the rest of the zone, so they can't show that a crystal is stable. Against 15 or more crystals' measurements, r²SCAN's and HSE06's highest frequency was typically 2 or 3% off, more if soft. Our DFT code gives the force constants, or VASP the forces on displaced atoms, from which our own scripts take them. The scripts impose the crystal's symmetry and the acoustic sum rule, and find the modes."}, "notes": ["Our DFT code calculated the vibrations at Γ by perturbation theory in r²SCAN+D3, for the relaxed crystal."], "structure": {"cell": {"a": 5.038, "c": 13.812}, "sites": [["Mg", "6c", 0, 0, 0.1454], ["Ti", "6c", 0, 0, 0.356], ["O", "18f", 0.0181, 0.3714, 0.9198]], "relaxed_in": "r²SCAN+D3", "starting_structure": "a measured one from the Crystallography Open Database"}, "values": {"lowest_optical_vibration_at_Γ_in_cm⁻¹": 230, "highest_vibration_at_Γ_without_the_longitudinal_shift_in_cm⁻¹": 725}, "notes_on_the_results": {"notes": ["Optical vibrations at Γ in cm⁻¹, each with the element that has the largest share of its kinetic energy: 230 (77% Ti), 275 (×2, 42% O), 290 (×2, 87% O), 312 (73% Mg), 315 (59% O), 329 (×2, 50% Ti), 333 (×2, 54% Mg), 359 (×2, 57% Mg), 403 (95% O), 417 (45% O), 453 (×2, 92% O), 493 (×2, 64% O), 502 (98% O), 513 (63% O), 562 (×2, 86% O), 658 (×2, 85% O), 720 (93% O), 725 (98% O). In a polar crystal these are the transverse frequencies.", "Each element's frequency in cm⁻¹, if one of its atoms moved in every primitive cell, all in step, with the other atoms held, as a root mean square over sites and directions: Mg 330, Ti 359 and O 479. The root mean square of all the frequencies at Γ, with the three acoustic ones as zero, is 430 cm⁻¹."]}, "run_times": {"this_calculation": ["Our DFT code, r²SCAN+D3 DFPT Γ-point phonons with their ground state (10 atoms, 98 k-points): 60 s on 16 vCPUs (Intel Xeon)."]}}